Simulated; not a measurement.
{"formula": "TlNb3VCl11", "space_group": "Pnma", "property": "Bader charges", "method": {"name": "r²SCAN+U (U = 1 eV on V), with Bader's analysis of the density", "program": "our DFT code", "known_error": "In our tests on over 100 crystals, our DFT code's and VASP's mean charges of an element differed by 0.01 e in the median, and by about 0.3 e at most, in perchlorates, where our DFT code's match a calculation with all the electrons."}, "notes": ["Sites are numbered by element in the order of the structure's list, and are given only where an element's atoms differ by 0.05 e or more.", "A Bader charge is not an oxidation state: in a salt it's usually smaller, and in an alloy it also counts how the atoms share the space.", "Our own script averages the atoms' charges, and gives any maximum of the density on a bond between two like atoms of a non-metal or metalloid to those atoms.", "The values leave out spin–orbit coupling.", "The remaining notes are on the crystal's structure and ground state.", "In our tests on five chlorides and bromides, the gap in r²SCAN with a U was up to 1.5 eV too narrow.", "r²SCAN+U can choose the wrong magnetic order, or give one to a crystal that really has none."], "values": {"mean_charges_e": {"Tl": 0.81, "Nb": 1.62, "V": 1.44, "Cl": -0.65}, "charges_of_unlike_sites_e": {"Cl1": -0.58, "Cl2": -0.67, "Cl3": -0.65, "Cl4": -0.59, "Cl5": -0.69, "Cl6": -0.59, "Cl7": -0.68, "Cl8": -0.68}, "mean_basin_volumes_Å3": {"Tl": 33.9, "Nb": 13.3, "V": 11.1, "Cl": 27.3}}, "structure": {"cell": {"a": 13.106, "b": 6.837, "c": 17.249}, "sites": [["Tl", "4c", 0.0432, 0.25, 0.2311], ["Nb", "4c", 0.311, 0.25, 0.8512], ["Nb", "8d", 0.2471, 0.5446, 0.4843], ["V", "4c", 0.3192, 0.25, 0.6608], ["Cl", "4c", 0.1392, 0.25, 0.9072], ["Cl", "4c", 0.173, 0.25, 0.5681], ["Cl", "4c", 0.3245, 0.25, 0.4136], ["Cl", "4c", 0.3429, 0.25, 0.0778], ["Cl", "4c", 0.4632, 0.25, 0.7527], ["Cl", "8d", 0.0855, 0.5023, 0.4154], ["Cl", "8d", 0.105, 0.0053, 0.0769], ["Cl", "8d", 0.2438, 0.0079, 0.7523]], "relaxed_in": "r²SCAN+U (U = 1 eV on V)", "starting_structure": "a measured one from the Crystallography Open Database"}, "ground_state": {"method": "r²SCAN+U", "program": "our DFT code", "energy_above_hull_meV_per_atom": 0, "magnetic_order": "antiferromagnetic"}, "run_times": {"this_property": ["Our DFT code, r²SCAN+U single point with Bader charges (128 atoms, 3×3×3 k-mesh, spin-polarised): 18 min on 32 vCPUs (Intel Xeon)."]}}